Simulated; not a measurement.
{"formula": "Na2(SH)Br", "space_group": "P2_1/m", "property": "refractive index and optical absorption", "method": {"name": "r²SCAN by independent particles, moved to HSE06's gap, without excitons, local fields, phonons or spin–orbit coupling", "program": "dft", "known_error": "In our tests on 54 crystals with direct gaps over 1.2 eV, it missed the refractive index measured below the gap by 3% on average, while Abbe numbers were about a quarter too high, and absorption near the edge was often only half the measured."}, "notes": ["The remaining notes are on the crystal's structure and ground state.", "The gap in r²SCAN is typically 20 to 30% too narrow, by our tests."], "values": {"refractive_index_at_long_wavelengths": 1.73, "electronic_permittivity": 3.0, "refractive_index_at_589_nm": 1.77, "refractive_index_at_589_nm_by_polarisation": {"at 34° from c": 1.76, "along b": 1.76, "at 40° from a": 1.77}, "birefringence_at_long_wavelengths": 0.014, "birefringence_at_589_nm": 0.011, "abbe_number": 30, "onset_of_direct_absorption_at_1_per_μm_eV": 4.7, "onset_above_band_gap_eV": 0.21, "onset_of_direct_absorption_at_10_per_μm_eV": 5.86, "direct_absorption_at_589_nm_per_μm": 0, "efficiency_of_an_ideal_solar_cell_0.5_μm_thick_by_direct_absorption_percent": 0.0}, "structure": {"cell": {"a": 5.958, "b": 4.324, "c": 8.11, "beta": 96.34}, "sites": [["Na", "2e", 0.2146, 0.25, 0.3639], ["Na", "2e", 0.2643, 0.25, 0.8943], ["H", "2e", 0.6212, 0.25, 0.7403], ["S", "2e", 0.7697, 0.25, 0.8779], ["Br", "2e", 0.7278, 0.25, 0.3748]], "relaxed_in": "r²SCAN", "starting_structure": "a calculated one from the Alexandria database"}, "ground_state": {"method": "r²SCAN", "program": "dft", "energy_above_hull_meV_per_atom": 5, "magnetic_order": "none"}, "notes_on_the_results": {"notes": ["Every transition is moved up by 0.47 eV, which makes the least direct gap 4.51 eV, as in HSE06. That is also its band gap, to within 0.02 eV.", "The transition across r²SCAN's least direct gap, at Γ, is allowed: its Kane energy 2|p|²/m is 1.54 eV, as a mean over polarisations.", "Some polarisation reaches 1 per μm at 4.53 eV, and at 5.64 eV all of them do, a spread of 1.11 eV. The first polarisation lies along b and the last at 45° from c, 90° apart.", "Up to 12 eV, the mean ε₂, smoothed by 0.1 eV, has peaks of 5.0 at 7.7 eV and 4.8 at 10.1 eV.", "The onsets share the error of HSE06's gap. In our tests on crystals other than halides to which it gave 4 to 6 eV, HSE06 missed 14 measured band gaps by 0.4 eV on average, nearly always too narrow, and 28 edges of absorption by as much, either way."]}, "run_times": {"this_property": ["HSE06 single point with band energies (10 atoms, 32 k-points, bands at 3 k-points): 10 s on 16 vCPUs (Intel Xeon).", "r²SCAN single point with independent-particle optics (10 atoms, 80 k-points, 72 bands, k·p interpolation between the k-points): 31 s on 4 vCPUs (AMD EPYC).", "r²SCAN single point with independent-particle optics (10 atoms, 80 k-points, 1 k-point for the optics, 22 empty bands): 7 s on 4 vCPUs (AMD EPYC).", "Together these used 5.2 vCPU-minutes."]}}